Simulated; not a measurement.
{"reaction": "NbO(NMe2)3 → Nb(O)H(NMe2)2 + MeN=CH2", "what": "β-Hydride elimination from NMe2 in tris(dimethylamido)oxoniobium, in the gas", "ligands": {"NMe2": "dimethylamido"}, "about": "Each species is calculated as one uncharged molecule in vacuum, in its lowest form found, whatever its form in a real solid, liquid or vapour. Molecules are chosen to fill series, and some have never been made.", "series": ["β-Hydride elimination from NMe2 in MO(NMe2)3, in the gas", "β-Hydride elimination from X in Nb(O)X3, in the gas"], "method": {"program": "The DFT code, in Gaussian basis sets, with all electrons and scalar relativity (X2C).", "structures": "Shapes, conformers and spins were searched with the learned potential OrbMol-v2. The lowest few of each spin were then relaxed in PBE0-D3(BJ), which also gave the harmonic vibrations. That used x2c-TZVPPall on C and H, and the energies' basis on other atoms.", "energies": "Single points on those structures, each with a search for lower electronic states, in x2c-TZVPPall (quadruple zeta from K on) with added diffuse functions, and with no counterpoise correction. Open shells are unrestricted, and so is a singlet where that lowers it. Each species has the spin that is lowest in ωB97M-V, which is the main method. ωB97M(2) is a double hybrid.", "CCSD(T)": "On restricted Hartree–Fock orbitals, in x2c-TZVPPall, plus MP2's change on going to x2c-QZVPPall with added diffuse functions. Hf to Hg instead have cc-pwCVTZ-PP and cc-pwCVQZ-PP, with core potentials. The valence is correlated, with any shells just under it, and the rest is frozen. It isn't extrapolated to a complete basis.", "thermal_terms": "An ideal gas at 1 bar, of rigid rotors with PBE0-D3(BJ)'s unscaled harmonic vibrations. The entropy of modes under about 100 cm⁻¹ is damped by Grimme's formula. Only one conformer counts, so entropies and free energies of floppy molecules are rough. All the methods share these terms, and the spin–orbit shift.", "charges_and_bond_orders": "Intrinsic charges and spin populations come from the DFT code's own form of intrinsic atomic orbitals, and bond orders are Wiberg–Mayer indices in similar orbitals.", "spin_orbit_coupling": "Its shift is that of self-consistent two-component PBE0, in a triple-zeta basis with spin–orbit core potentials on heavy atoms. A light degenerate radical has its first-order lowering instead, and a free F, Cl or Br atom has its hydride's shift plus that lowering (an atom's from the DFT code's built-in PBE atom)."}, "check_against_measurements": "This kind of step is unchecked, as the check had no such case. On 16 measured enthalpies of reductive elimination (of H2, CH4, SiH4 or a halogen, mostly from groups 13 and 14), ωB97M-V is off by a mean of 11 kJ/mol (3.7%), and passes the marks that were set beforehand.", "check_of_the_search": "Of 139 random reactions that were searched again, with 2.5 times the effort and other random starts, 0 of 263 species and 2 of 32 saddles came out over 4 kJ/mol lower. The largest fall in a barrier was 41 kJ/mol (13%). The reaction enthalpies moved by a mean of 0.1 kJ/mol (0.04%). That leaves out 1 whose repeat hadn't ended.", "products_less_reactants": {"enthalpy_at_298_K_kJ_per_mol": {"ωB97M-V": 179.6, "PBE0-D3(BJ)": 194.9, "r²SCAN-D4": 190.7, "ωB97M(2)": 183.3, "CCSD(T)": 179.3}, "agreement": "The 5 values agree on its sign. They span 16 kJ/mol, or 9% of ωB97M-V's.", "its_parts_kJ_per_mol": {"ωB97M-V electronic energy": 196.7, "spin–orbit shift": 0.0, "PBE0-D3(BJ) zero-point energy": -17.1, "heating to 298 K": 0.0}, "PBE0-D3(BJ)_entropy_at_298_K_J_per_mol_K": 176, "ωB97M-V_Gibbs_energy_at_1_bar_kJ_per_mol": {"298 K": 127, "500 K": 89, "700 K": 52}, "D3(BJ)_dispersion's_part_of_PBE0's_value_kJ_per_mol": 17.3}, "barrier": {"path": "One step, in the reactant's spin, in which a hydrogen moves from the ligand's β carbon to the centre, through a four-membered ring. No other mechanism was searched, and one may be faster.", "search": "It's the lowest found in 32 tries with the learned potential OrbMol-v2, refined in PBE0-D3(BJ). Only the potential's own saddle, which lies close by, was followed downhill to both sides.", "check_against_measurements": "This reaction counts as unchecked, as the check had too few cases like it. A check on 9 measured activation energies (of β-hydride elimination from alkyls of B, Al and Ga, and of the decay of SiH4, Si2H6 and GeH4) missed its marks, as only 5 gave a saddle in PBE0. With ωB97M-V added for such saddles, 9 of the same cases give one, and ωB97M-V is off by a mean of 10 kJ/mol (6.3%), and most on Si2H6, whose saddle lies under its products. Its changes between like molecules are 83% off, and too few are clear for a verdict.", "from_the_separate_reactants_to_the_saddle_without_tunnelling": {"enthalpy_at_298_K_kJ_per_mol": {"ωB97M-V": 190.7, "PBE0-D3(BJ)": 193.4, "r²SCAN-D4": 181.3, "ωB97M(2)": 191.4, "CCSD(T)": 189.3}, "agreement": "The 5 values agree on its sign. They span 12 kJ/mol, or 6% of ωB97M-V's.", "its_parts_kJ_per_mol": {"ωB97M-V electronic energy": 205.8, "spin–orbit shift": 0.0, "PBE0-D3(BJ) zero-point energy": -13.7, "heating to 298 K": -1.4}, "PBE0-D3(BJ)_entropy_at_298_K_J_per_mol_K": 1, "ωB97M-V_Gibbs_energy_at_1_bar_kJ_per_mol": {"298 K": 190, "500 K": 191, "700 K": 191}, "D3(BJ)_dispersion's_part_of_PBE0's_value_kJ_per_mol": -1.3}, "saddle_in_PBE0-D3(BJ)": {"imaginary_wavenumber_cm⁻¹": 156, "breaking": [{"bond": "C–H", "length_Å": 1.886, "order": 0.21}, {"bond": "Nb–N", "length_Å": 2.421, "order": 0.28}], "forming": [{"bond": "Nb–H", "length_Å": 1.851, "order": 0.56}], "moving_hydrogen's_intrinsic_charge_e": -0.25, "centre's_intrinsic_charge_e": 1.38, "atoms_Å": "Nb 0.000 0.000 0.000; O 0.328 -1.643 -0.285; C 2.106 -0.481 2.144; N 0.962 0.287 1.719; C 0.765 1.454 2.539; H 2.013 -0.756 3.203; H 3.041 0.086 2.034; H 2.189 -1.395 1.557; H 1.616 2.148 2.479; H -0.136 1.996 2.244; H 0.646 1.172 3.594; C -2.211 1.900 0.334; N -1.860 0.514 0.474; C -2.997 -0.349 0.645; H -1.314 2.526 0.236; H -2.757 2.272 1.212; H -2.834 2.081 -0.554; H -2.678 -1.387 0.741; H -3.685 -0.283 -0.210; H -3.564 -0.085 1.548; C 0.184 1.304 -2.281; N -0.613 0.290 -2.324; C -0.225 -0.810 -3.188; H 1.078 1.389 -2.904; H -0.157 2.226 -1.814; H 1.285 1.090 -0.765; H 0.800 -0.710 -3.567; H -0.311 -1.754 -2.655; H -0.910 -0.834 -4.039"}}, "rates": {"method": "Transition-state theory for this one path, with no tunnelling or recrossing. It's capped where the step or its reverse would outrun the collisions of hard spheres 5 Å across. It's the forward rate alone, in the high-pressure limit, so a small molecule at a reactor's pressure can be far slower, and a surface far faster. The rates aren't checked against measurements, and an error of 10 kJ/mol changes one 8-fold at 300 °C. The methods share their entropies, whose error can be tenfold too, and isn't in the spread.", "200 °C": {"log10_of_the_rate_per_s": {"ωB97M-V": -8.0, "PBE0-D3(BJ)": -8.3, "r²SCAN-D4": -7.0, "ωB97M(2)": -8.1, "CCSD(T)": -7.9}, "spread_across_methods_in_powers_of_ten": 1.3, "in_ωB97M-V": {"set_by": "the saddle", "ΔH_kJ_per_mol": 190, "log10_of_the_prefactor_of_exp(−ΔH/RT)_per_s": 13.0}}, "300 °C": {"log10_of_the_rate_per_s": {"ωB97M-V": -4.3, "PBE0-D3(BJ)": -4.5, "r²SCAN-D4": -3.4, "ωB97M(2)": -4.4, "CCSD(T)": -4.2}, "spread_across_methods_in_powers_of_ten": 1.1, "in_ωB97M-V": {"set_by": "the saddle", "ΔH_kJ_per_mol": 190, "log10_of_the_prefactor_of_exp(−ΔH/RT)_per_s": 13.0}}, "400 °C": {"log10_of_the_rate_per_s": {"ωB97M-V": -1.7, "PBE0-D3(BJ)": -1.9, "r²SCAN-D4": -0.9, "ωB97M(2)": -1.7, "CCSD(T)": -1.6}, "spread_across_methods_in_powers_of_ten": 0.9, "in_ωB97M-V": {"set_by": "the saddle", "ΔH_kJ_per_mol": 190, "log10_of_the_prefactor_of_exp(−ΔH/RT)_per_s": 13.1}}}, "species": [{"species": "NbO(NMe2)3", "name": "tris(dimethylamido)oxoniobium", "formula": "C6H18N3NbO", "spin": "singlet", "starts_relaxed": {"by the learned potential": 32, "by DFT, until clearly higher": 1}, "in_PBE0-D3(BJ)": {"bonds_to_the_centre": [{"ligand": "O", "count": 1, "distances_Å": {"Nb–O": 1.702}, "bond_order": 1.96, "relaxed_force_constant_N_per_m": 762, "ligand's_intrinsic_charge_e": -0.61}, {"ligand": "NMe2", "count": 3, "distances_Å": {"Nb–N": 1.991}, "bond_order": 0.93, "relaxed_force_constant_N_per_m": 322, "ligand's_intrinsic_charge_e": -0.3}], "angles_degrees": {"N–Nb–N": [109], "N–Nb–O": [110]}, "centre's_charge_e": {"intrinsic": 1.5, "Bader": 2.5}, "dipole_moment_D": 3.31, "highest_filled_level_eV": -5.78, "orbital_gap_eV": 5.42, "zero_point_energy_kJ_per_mol": 651.9, "entropy_at_298_K_J_per_mol_K": 533, "strongest_harmonic_infrared_bands_[cm⁻¹,km/mol]": [[564, 171], [993, 646], [1292, 145], [2979, 630], [3018, 235]], "atoms_Å": "Nb 0.000 0.000 0.000; O -0.044 -1.700 -0.068; C 2.295 -0.275 2.008; N 1.334 0.584 1.358; C 1.390 1.937 1.849; H 2.140 -0.293 3.096; H 3.322 0.072 1.830; H 2.211 -1.295 1.637; H 2.368 2.398 1.658; H 0.630 2.565 1.375; H 1.210 1.978 2.932; C -2.147 2.087 0.355; N -1.796 0.698 0.502; C -2.901 -0.099 0.978; H -1.312 2.670 -0.042; H -2.438 2.535 1.315; H -2.989 2.217 -0.339; H -2.615 -1.148 1.050; H -3.765 -0.026 0.302; H -3.233 0.234 1.971; C 0.922 2.098 -1.962; N 0.513 0.729 -1.780; C 0.590 -0.033 -3.004; H 1.951 2.163 -2.341; H 0.272 2.624 -2.676; H 0.892 2.652 -1.020; H 1.610 -0.027 -3.413; H 0.299 -1.068 -2.830; H -0.073 0.385 -3.774"}}, {"species": "Nb(O)H(NMe2)2", "name": "bis(dimethylamido)hydridooxoniobium", "formula": "C4H13N2NbO", "spin": "singlet", "starts_relaxed": {"by the learned potential": 32, "by DFT, until clearly higher": 1}, "in_PBE0-D3(BJ)": {"bonds_to_the_centre": [{"ligand": "O", "count": 1, "distances_Å": {"Nb–O": 1.695}, "bond_order": 1.99, "relaxed_force_constant_N_per_m": 790, "ligand's_intrinsic_charge_e": -0.58}, {"ligand": "H", "count": 1, "distances_Å": {"Nb–H": 1.797}, "bond_order": 0.78, "relaxed_force_constant_N_per_m": 174, "ligand's_intrinsic_charge_e": -0.33}, {"ligand": "NMe2", "count": 2, "distances_Å": {"Nb–N": 1.972}, "bond_order": 1.03, "relaxed_force_constant_N_per_m": 340, "ligand's_intrinsic_charge_e": -0.23}], "angles_degrees": {"H–Nb–N": [104], "H–Nb–O": [107], "N–Nb–N": [118], "N–Nb–O": [111]}, "centre's_charge_e": {"intrinsic": 1.37, "Bader": 2.37}, "dipole_moment_D": 4.32, "highest_filled_level_eV": -6.95, "orbital_gap_eV": 5.96, "zero_point_energy_kJ_per_mol": 455.6, "entropy_at_298_K_J_per_mol_K": 450, "strongest_harmonic_infrared_bands_[cm⁻¹,km/mol]": [[993, 206], [1001, 179], [1753, 259], [2998, 322], [3046, 116]], "atoms_Å": "Nb 0.000 0.000 0.000; O 0.081 0.393 -1.647; H -0.319 1.523 0.899; C -2.593 -1.469 -0.599; N -1.577 -1.124 0.373; C -1.819 -1.749 1.652; H -3.582 -1.140 -0.260; H -2.638 -2.555 -0.750; H -2.382 -0.997 -1.558; H -1.066 -1.457 2.387; H -2.796 -1.451 2.052; H -1.808 -2.843 1.572; C 1.952 -1.122 1.997; N 1.757 -0.598 0.666; C 2.979 -0.617 -0.110; H 2.273 -2.171 1.975; H 2.717 -0.547 2.533; H 1.034 -1.062 2.586; H 2.802 -0.229 -1.112; H 3.751 -0.003 0.369; H 3.373 -1.637 -0.197"}}, {"species": "MeN=CH2", "name": "N-methylmethanimine", "formula": "C2H5N", "smiles": "C=NC", "spin": "singlet"}], "run_times": ["search over shapes, conformers and spins, with the learned potential OrbMol-v2, 3 runs (8 to 29 atoms): 23 to 233 s each on 4 vCPUs (AMD EPYC).", "PBE0-D3(BJ) relaxations and vibrations, in the DFT code (29 atoms): 311 s on 16 vCPUs (AMD EPYC).", "single points in four functionals, with PBE0's charges and bond orders, in the DFT code, 2 runs (29 atoms): 130 to 235 s each on 16 vCPUs (AMD EPYC).", "PBE0-D3(BJ) relaxations and vibrations, in the DFT code (21 atoms): 324 s on 8 vCPUs (AMD EPYC).", "single points in four functionals, with PBE0's charges and bond orders, in the DFT code (21 atoms): 150 s on 8 vCPUs (AMD EPYC).", "PBE0-D3(BJ) relaxations and vibrations, in the DFT code (8 atoms): 34 s on 4 vCPUs (AMD EPYC).", "single points in four functionals, with PBE0's charges and bond orders, in the DFT code (8 atoms): 23 s on 4 vCPUs (AMD EPYC).", "PBE0 single points without and with spin–orbit coupling, in the DFT code, 3 runs (21 to 29 atoms): 21 to 39 s each on 8 vCPUs (AMD EPYC).", "CCSD(T) in a triple-zeta basis, and MP2 in a quadruple-zeta one, in the DFT code, 2 runs (29 atoms): 51 to 55 s each on one H200.", "CCSD(T) in a triple-zeta basis, and MP2 in a quadruple-zeta one, in the DFT code (21 atoms): 379 s on 32 vCPUs (AMD EPYC).", "PBE0 single points without and with spin–orbit coupling, in the DFT code (8 atoms): 4 s on 4 vCPUs (AMD EPYC).", "CCSD(T) in a triple-zeta basis, and MP2 in a quadruple-zeta one, in the DFT code (8 atoms): 6 s on 8 vCPUs (AMD EPYC).", "search for the saddle point, with the learned potential OrbMol-v2 (29 atoms): 783 s on 4 vCPUs (AMD EPYC).", "PBE0-D3(BJ) saddle search and vibrations, in the DFT code (29 atoms): 230 s on 16 vCPUs (AMD EPYC)."]}